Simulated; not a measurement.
{"formula": "EuSe", "space_group": "Fm-3m", "property": "relaxed structure and ground state", "method": {"name": "HSEsol", "program": "our DFT code", "in_general": "The crystal is relaxed with density functional theory in our DFT code, a plane-wave PAW code, using HSEsol, a hybrid of PBEsol with a quarter of exact exchange at short range, with spin. DFT starts from a learned potential's guess (PET-MAD or PET-OMat) where that lies near the starting structure, and from the starting structure too where the guess goes far. A few collinear magnetic orders are tried wherever a moment survives, and the relaxation keeps the starting symmetry unless such an order lowers it. All this is at 0 K, for perfectly ordered crystals, without zero-point energy, spin–orbit coupling, a Hubbard U or long-range dispersion forces. Here r²SCAN relaxes each crystal first and searches its magnetic orders. HSEsol then relaxes it again on a coarser k-mesh, and its energy is corrected to the usual mesh by the change that r²SCAN shows between the two. In HSE06, where we tested it, that leaves an error of about 2 meV per atom in an insulator, and up to 20 in a metal. Where both functionals give a crystal no moments and a gap of over 0.15 eV, and r²SCAN shows that the coarser mesh displaces its structure, that is corrected in the same way.", "caveats": ["With divalent europium a hybrid's gap can depend on the code. In HSE06, on the same structures of 18 such crystals, VASP's gap was 6 to about 75% narrower than that of our DFT code, with a median of 13%. The difference was mostly about 0.2 eV, so it matters most in narrow gaps. Our DFT code is probably nearer to HSE06's own result, since its all-electron and PAW gaps agreed within 3% in three such crystals, though no independent code has confirmed that.", "HSEsol keeps HSE06's screening length, which HSE06's authors chose partly by its agreement with 13 solids' measured band gaps, and this crystal may have been among them."]}, "notes": ["Eu's 4f electrons are in the valence. Functionals often place such levels poorly, and we haven't tested HSEsol on them."], "caution": "Some of these results are doubtful; see the notes after them.", "structure": {"cell": {"a": 6.122}, "sites": [["Eu", "4a", 0, 0, 0], ["Se", "4b", 0.5, 0.5, 0.5]], "relaxed_in": "HSEsol", "starting_structure": "a measured one from the Crystallography Open Database", "before_relaxation": {"space_group": "Fm-3m", "cell": {"a": 6.191}, "sites": [["Eu", "4a", 0, 0, 0], ["Se", "4b", 0.5, 0.5, 0.5]]}}, "values": {"volume_Å3_per_atom": 28.69, "density_g_per_cm3": 6.68, "formation_energy_eV_per_atom": -2.284, "band_gap_eV": 0.61, "least_direct_gap_eV": 0.94, "magnetic_order": "ferromagnetic", "net_spin_moment_μB_per_formula_unit": 7.0, "largest_atomic_spin_moment_μB": 6.9}, "measured": ["Measured at an unlisted temperature: a = 6.191 Å (Wyckoff, Crystal Structures, volume 1, 1963; COD 9008634). The relaxed volume is 3.3% smaller."], "notes_on_the_results": {"notes": ["Relaxed EuSe: space group Fm-3m, 2 atoms in the primitive cell, 28.69 Å³ per atom, 6.68 g/cm³", "Neighbours: Eu has 6 Se at 3.06 Å [EuSe₆ octahedron]. Se has 6 Eu at 3.06 Å.", "Formation energy: −2.284 eV per atom, from distorted bcc Eu (space group Cmme, antiferromagnetic in the lowest state that our search found in HSEsol) and trigonal Se (space group P3_121).", "Magnetism: ferromagnetic, with a net moment of 7.00 μB per formula unit (μ₀M = 1.422 T). The pairs that Se bridges at over 140° are Eu–Se–Eu at 6.12 Å (180°). The moments within atomic spheres, whose radii are about 0.4 of each atom's shortest bond and so grow with it, are Eu 6.90, Se −0.06 μB. r²SCAN searched the magnetic orders from five collinear starts, and its best with opposed spins was then relaxed in HSEsol too. In HSEsol that lies 3.2 meV per Eu above parallel spins. In r²SCAN itself, the best order with opposed spins lies 20 meV per Eu above parallel spins.", "HSEsol began from r²SCAN's result, and ran on a coarser k-mesh. r²SCAN makes this crystal a metal, unlike HSEsol, so it can't correct the energy for that mesh, which may leave it off by a few meV per atom.", "r²SCAN had relaxed the crystal to 28.69 Å³ per atom.", "Band gap (HSEsol): 0.61 eV, indirect, from Γ to X. Both edges belong to the majority spin. The least direct gap within one spin is 0.94 eV, at X. On this structure r²SCAN has no gap."]}, "run_times": {"this_calculation": ["Our DFT code, r²SCAN single point, 9 runs (spin-polarised): from 3 s (2 atoms, 6×6×6 k-mesh) to 50 s (8 atoms, 256 k-points, light settings) on 4 vCPUs (Intel Xeon), summing to 2.5 min.", "Our DFT code, r²SCAN single point, 2 runs (spin-polarised): 12 s (4 atoms, 2,048 k-points) and 32 s (8 atoms, 1,024 k-points) on 16 vCPUs (Intel Xeon).", "Our DFT code, r²SCAN relaxation, 3 runs (2 atoms, spin-polarised): from 27 s (12×12×12 k-mesh, 4 steps) to 38 s (15×15×15 k-mesh, 3 steps) on 4 vCPUs (Intel Xeon), summing to 96 s.", "Our DFT code, r²SCAN relaxation (4 atoms, 2,048 k-points, spin-polarised, 4 steps): 49 s on 16 vCPUs (Intel Xeon).", "Our DFT code, r²SCAN+U single point, 10 runs (spin-polarised): from 2 s (2 atoms, 6×6×6 k-mesh, light settings) to 19 s (8 atoms, 64 k-points, light settings) on 4 vCPUs (Intel Xeon), summing to 78 s.", "Our DFT code, HSEsol single point, 4 runs (spin-polarised): from 61 s (2 atoms, 10×10×10 k-mesh) to 23 min (4 atoms, 500 k-points) on 16 vCPUs, summing to 38 min.", "Our DFT code, PBEsol+U single point, 3 runs (spin-polarised): from 1 s to 3 s (both of those: 2 atoms, 4×4×4 k-mesh) on 4 vCPUs (Intel Xeon), summing to 6 s.", "Our DFT code, PBEsol+U search for the lowest filling of the orbitals (2 atoms, 4×4×4 k-mesh, spin-polarised, light settings): 2 s on 4 vCPUs (Intel Xeon).", "Our DFT code, HSEsol relaxation, 2 runs (spin-polarised): 95 s (2 atoms, 10×10×10 k-mesh, 2 steps) and 26 min (4 atoms, 500 k-points, 3 steps) on 16 vCPUs (Intel Xeon).", "Our DFT code, r²SCAN single point with band energies, 4 runs (2 atoms, 15×15×15 k-mesh, spin-polarised): from 15 s (bands at 3 k-points) to 83 s (bands at 413 k-points) on 4 vCPUs (Intel Xeon), summing to 2.9 min.", "Our DFT code, HSEsol single point with band energies, 3 runs (2 atoms, 7×7×7 k-mesh, spin-polarised): from 24 s to 32 s (both of those: bands at 4 k-points) on 16 vCPUs (Intel Xeon), summing to 86 s.", "Together these used 19 vCPU-hours."]}}